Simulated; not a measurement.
{"formula": "WCo2Pt", "space_group": "I-4m2", "property": "electric field gradients and quadrupole couplings", "method": {"name": "r²SCAN", "program": "dft", "known_error": "These runs use the DFT code's usual PAW data, as the ground state did."}, "notes": ["The gradients are for atoms at rest. Vzz is the tensor's principal value of largest size. A coupling is the size of eQVzz/h, for the isotope's tabulated quadrupole moment Q (Stone, IAEA, INDC(NDS)-0833, 2021). A site's number counts its element's sites in the structure's order.", "Spin–orbit coupling is left out, which can move the gradients at and beside W and Pt. In our tests it moved some heavy elements' by next to nothing, and Bi's in Bi₂Se₃ by over half.", "We haven't compared a gradient at W and Pt with measurement, so the known error doesn't cover it.", "The gradients are those of the magnetic state, whose order, uneven filling of the orbitals or slight distortion can give a site a gradient or an asymmetry that the structure's symmetry forbids. Where it makes a site's atoms differ, the largest is given. An NQR line leaves out the hyperfine field of that order, which would split it.", "The remaining notes are on the crystal's structure and ground state.", "r²SCAN puts the magnetic metals Cr, Fe and Co too low in energy beside many of their compounds, so one that has been made can seem unstable, most of all where that element is among its competing phases.", "r²SCAN can give a metal moments that are too large, or that the real one lacks, and can choose the wrong order."], "caution": "Some of these results are doubtful; see the notes after them.", "structure": {"cell": {"a": 3.708, "c": 7.575}, "sites": [["W", "2a", 0, 0, 0], ["Co", "2b", 0, 0, 0.5], ["Co", "2c", 0, 0.5, 0.25], ["Pt", "2d", 0, 0.5, 0.75]], "relaxed_in": "r²SCAN", "starting_structure": "a calculated one from the Alexandria database"}, "values": {"sites": {"W": {"Vzz_1e21_V_per_m2": 3.36, "asymmetry": 0.0}, "Co1": {"Vzz_1e21_V_per_m2": -3.23, "asymmetry": 0.0, "isotope": "59Co", "quadrupole_coupling_size_MHz": 32.8, "highest_NQR_line_MHz": 7.03}, "Co2": {"Vzz_1e21_V_per_m2": 0.64, "asymmetry": 0.0, "isotope": "59Co", "quadrupole_coupling_size_MHz": 6.48, "highest_NQR_line_MHz": 1.39}, "Pt": {"Vzz_1e21_V_per_m2": -5.85, "asymmetry": 0.0, "Vzz_axis": "along c"}}}, "ground_state": {"method": "r²SCAN", "program": "dft", "energy_above_hull_meV_per_atom": 77, "magnetic_order": "ferromagnetic"}, "notes_on_the_results": {"notes": ["By Löwdin's projections in the DFT code, Pt's d orbitals hold 8.83 electrons, and dxy + dx²−y² − (dxz + dyz)/2 − dz² is +0.06, with z along the axis of Vzz. These counts move charge from anions to cations, so they compare only between sites with like neighbours, and to about 0.03 electron. A positive imbalance makes Vzz more positive, but uneven p orbitals, which aren't counted, often outweigh it.", "The gradient at Pt is what is left of large parts that cancel.", "At W, Co1 and Co2, a coarser mesh of k-points may change the gradient by up to a quarter, or by 0.04 × 10²¹ V/m² where it is small."]}, "run_times": {"this_property": ["r²SCAN single point with electric field gradients (4 atoms, 21,296 k-points, spin-polarised): 2.7 min on 16 vCPUs (Intel Xeon).", "r²SCAN single point with electric field gradients on a coarser k-mesh as a check (4 atoms, 7,776 k-points, spin-polarised): 4.0 min on 4 vCPUs (Intel Xeon).", "r²SCAN single point (4 atoms, 4,800 k-points, spin-polarised): 3.2 min on 4 vCPUs (AMD EPYC).", "Together these used 72 vCPU-minutes."]}}